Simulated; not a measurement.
{"formula": "La2ZnIn3", "space_group": "Pmm2", "property": "Bader charges", "method": {"name": "r²SCAN, with Bader's analysis of the density", "program": "our DFT code", "known_error": "In our tests on over 100 crystals, our DFT code's and VASP's mean charges of an element differed by 0.01 e in the median, and by about 0.3 e at most, in perchlorates, where our DFT code's match a calculation with all the electrons."}, "notes": ["A Bader charge is not an oxidation state: in a salt it's usually smaller, and in an alloy it also counts how the atoms share the space.", "Our own script averages the atoms' charges, and gives any maximum of the density on a bond between two like atoms of a non-metal or metalloid to those atoms.", "Electrons between the atoms, as in an electride, count as an atom's unless the density has a maximum there."], "caution": "The crystal's structure or ground state is in some doubt; see the notes after the results.", "structure": {"cell": {"a": 4.014, "b": 4.843, "c": 8.401}, "sites": [["La", "1a", 0, 0, 0], ["La", "1b", 0, 0.5, 0.4929], ["Zn", "1c", 0.5, 0, 0.3258], ["In", "1c", 0.5, 0, 0.6488], ["In", "1d", 0.5, 0.5, 0.1749], ["In", "1d", 0.5, 0.5, 0.8311]], "relaxed_in": "r²SCAN", "starting_structure": "a calculated one from the Alexandria database"}, "values": {"mean_charges_e": {"La": 1.33, "Zn": -0.52, "In": -0.71}, "mean_basin_volumes_Å3": {"La": 25.3, "Zn": 23.2, "In": 29.8}}, "ground_state": {"method": "r²SCAN", "program": "our DFT code", "energy_above_hull_meV_per_atom": 29, "magnetic_order": "none"}, "notes_on_the_results": {"notes": ["The remaining notes are on the crystal's structure and ground state.", "Another structure of this formula, one built by analogy with a form of Sr₂ZnIn₃, in space group Cm, lies 16 meV per atom below the crystal."]}, "run_times": {"this_property": ["Our DFT code, r²SCAN single point with Bader charges (6 atoms, 540 k-points): 56 s on 4 vCPUs (Intel Xeon)."]}}